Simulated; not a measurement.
{"formula": "CsBiZnTe3", "space_group": "Cmcm", "property": "relaxed structure and formation energy", "method": {"name": "r²SCAN+rVV10", "program": "dft"}, "notes": ["A learned potential took the relaxation's first steps, and DFT finished it. No distortion of lower symmetry was looked for, except any that an order of spins or orbitals brings, so the crystal may be unstable against one.", "The values with spin–orbit coupling rest on a further run, with no atom moved. All the others leave it out. In our tests on four compounds of Pb, formation energies lay 0.12 eV per atom below measured enthalpies on average without the coupling, and 0.03 below with it.", "The hull is built from a list of measured and predicted phases of these elements, in the same method. Most of those were relaxed by a learned potential and then loosely by DFT, which in a few left the potential's cell as it was.", "Without spin–orbit coupling, which lowers free atoms of Tl, Pb, Bi and Po, the cohesive energy is too high.", "A label such as Te1 counts that element's sites, in the structure's order.", "The formation energy is relative to bcc Cs, rhombohedral Bi, hcp Zn and trigonal Te.", "Our list of phases has no other structure of this formula, so none was compared.", "Its two gaps alone don't show whether spin–orbit coupling has inverted the bands.", "Without spin–orbit coupling, the gap in r²SCAN+rVV10 of a compound of Pb, Bi or Po can be far wider than the real one, as it is in PbTe and Bi₂Te₃.", "With spin–orbit coupling a gap in r²SCAN+rVV10 is usually too narrow, unless the bands are inverted, so it needn't be nearer the real one than the gap without."], "caution": "Some of these results are doubtful; see the notes after them.", "structure": {"cell": {"a": 4.457, "b": 16.581, "c": 11.798}, "sites": [["Cs", "4c", 0, 0.2585, 0.25], ["Bi", "4a", 0, 0, 0], ["Zn", "4c", 0, 0.5453, 0.25], ["Te", "4c", 0, 0.9461, 0.25], ["Te", "8f", 0, 0.3734, 0.5564]], "relaxed_in": "r²SCAN+rVV10", "before_relaxation": {"source": "a calculated one, made by putting other elements into a structure from the Materials Project or the Crystallography Open Database and relaxing it with the learned potential PET-OMat", "space_group": "Cmcm", "cell": {"a": 4.558, "b": 17.218, "c": 11.97}, "sites": [["Cs", "4c", 0, 0.2572, 0.25], ["Bi", "4a", 0, 0, 0], ["Zn", "4c", 0, 0.5387, 0.25], ["Te", "4c", 0, 0.9438, 0.25], ["Te", "8f", 0, 0.3795, 0.5594]]}}, "values": {"formation_energy_eV_per_atom": -0.685, "energy_above_hull_meV_per_atom": 1, "cohesive_energy_eV_per_atom": 2.77, "band_gap_eV": 0.64, "gap_is_direct": false, "least_direct_gap_eV": 0.89, "density_g_per_cm3": 6.02, "volume_Å3_per_atom": 36.33, "magnetic_order": "none", "formation_energy_with_spin_orbit_eV_per_atom": -0.637, "band_gap_with_spin_orbit_eV": 0.29, "least_direct_gap_with_spin_orbit_eV": 0.44, "dimensions_of_bonding": 3, "is_polar": false, "nearest_neighbours_Å": {"Zn–Te": 2.65, "Bi–Te": 3.08, "Cs–Te": 3.83}, "neighbours": {"Cs": "8 Te (2 at 3.83, 4 at 3.87 and 2 at 4.09 Å)", "Bi": "6 Te (2 at 3.08 and 4 at 3.13 Å) [BiTe₆ octahedron]", "Zn": "4 Te (2 at 2.65 and 2 at 2.77 Å) [ZnTe₄ tetrahedron, angles 107 to 119°]", "Te1": "2 Zn at 2.77 Å (107° apart), 2 Bi at 3.08 Å and 2 Cs at 3.83 Å", "Te2": "1 Zn at 2.65 Å, 2 Bi at 3.13 Å and 3 Cs (2 at 3.87 and 1 at 4.09 Å)"}, "shortest_distances_of_other_pairs_Å": {"Bi–Zn": 3.77}, "lowest_mixture_of_other_formulas": [{"formula": "Cs2Bi2ZnTe5", "space_group": "Pnma", "share_of_atoms": 0.833, "formation_energy_eV_per_atom": -0.716, "structure_is_by_analogy": true}, {"formula": "ZnTe", "space_group": "F-43m", "share_of_atoms": 0.167, "formation_energy_eV_per_atom": -0.534, "structure_is_from": "the Materials Project"}], "energy_above_that_mixture_meV_per_atom": 1}, "notes_on_the_results": {"notes": ["With a gap as narrow as this crystal's, r²SCAN+rVV10 can put the wrong valley lowest, as it does in Ge.", "Through its 6 Te, Bi shares edges with 2 Bi and 4 Zn, and corners with 2 Bi (Bi–Te–Bi 146°). Through its 4 Te, Zn shares edges with 4 Bi, and corners with 2 Zn (Zn–Te–Zn 107°). That count leaves out Cs.", "The relaxed crystal is itself among the listed phases, one from OQMD.", "No moments survive from a start with parallel spins.", "The band gap is indirect, from a point near k = (0.21, 0, 0) to Γ. At their nearest, the two edges' k-points lie 0.30 Å⁻¹ apart. The least direct gap lies at a point near k = (0.2, 0, 0). Here k is in the reciprocal axes of the conventional cell."], "on_the_method": {"known_error": "On compounds with a large volume per atom in our tests, it missed measured formation enthalpies by 0.06 eV per atom and volumes by 1.7% on average. Its competing phases and elements may have used any of our builds. Put on one zero, their energies agreed within 0.13 meV per atom in nine of ten, but about one magnetic run in fifty ended in another state."}}, "run_times": {"relaxation_and_ground_state": ["The learned potential PET-MAD, first guess at the structure, which DFT may not use (12 atoms): 10 s on 4 vCPUs (Intel Xeon).", "r²SCAN+rVV10 single point, 2 runs (12 atoms): 10 s (48 k-points) and 18 s (24 k-points, spin-polarised) on 4 vCPUs.", "r²SCAN+rVV10 single point (12 atoms, 160 k-points): 10 s on 16 vCPUs (AMD EPYC).", "r²SCAN+rVV10 relaxation (12 atoms, 40 k-points, 7 steps): 37 s on 4 vCPUs (Intel Xeon 6975P-C).", "r²SCAN+rVV10 relaxation (12 atoms, 120 k-points, 2 steps): 13 s on 16 vCPUs (AMD EPYC).", "r²SCAN+rVV10 single point with band energies, 2 runs (12 atoms, 81 k-points): 25 s (bands at 20 k-points) and 76 s (bands at 83 k-points) on 4 vCPUs.", "r²SCAN+rVV10 single point with band energies (12 atoms, 81 k-points, bands at 40 k-points): 5 s on 16 vCPUs (AMD EPYC 9R45).", "r²SCAN+rVV10+SOC single point with band energies (12 atoms, 48 k-points, bands at 13 k-points): 41 s on 4 vCPUs (AMD EPYC 9R45).", "r²SCAN+rVV10+SOC single point with band energies (12 atoms, 48 k-points, with a search for the band edges over many further k-points): 24 s on 16 vCPUs (AMD EPYC).", "Together these used 28 vCPU-minutes."]}}